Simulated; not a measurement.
{"reaction": "[AuBr(H₂O)₃]²⁺ + Br⁻ ⇌ [AuBr₂(H₂O)₂]⁺ + H₂O", "what": "Binding of Br⁻, to give Au(III) with 2 × bromide, at a net charge of +1", "ligand": {"name": "bromide", "as_a_neutral_molecule": "HBr", "SMILES_without_its_movable_protons,_and_with_its_donors_numbered": "[Br-:1]"}, "about": "An equilibrium in water at 25 °C and infinite dilution, of the sort that decides what wet etches, cleans and polishes dissolve and keep in solution. A complex here has one central atom, and is given in its lowest form found, with whatever number of bound waters that has. Ions and ligands are crossed to fill series, so many of these species would really precipitate, polymerise or react further, or form too slowly to be seen, and none of that is considered.", "series": ["Binding of Br⁻, to give M(III) with 2 × bromide, at a net charge of +1", "Binding of L, with a charge of −1, to give Au(III) with 2 × L, at a net charge of +1", "Binding of Br⁻, to give Au(III) with n × bromide, at a net charge of +3 − n"], "method": {"solvent": "There are two models of the water, both inside a continuum. The fuller one gives each solute 12 explicit outer waters, beyond any that are bound to its centre. The other has no outer waters. The continuum has no hydrogen bonds, and hydrates small or highly charged ions too weakly, so without outer waters a reaction that neutralises charge is often too favourable by many powers of ten.", "structures": "The learned potential OrbMol-v2, with a cheap continuum and corrections from DFT, searched the number of bound waters, the donors, the protons' places, the shape and the conformation. The lowest forms were then relaxed in B3LYP-D4 by PySCF, in C-PCM water with SMD's radii, with def2-SVP on H to F, def2-TZVP on heavier atoms (less the main groups' f functions), and diffuse functions on N, chalcogens and halogens. They were ranked by their free energy in ωB97M-V, the main method, less 8 kJ/mol for each bound water, which is our estimate of its gain from outer waters. The lowest was given outer waters, as were any close second and any likely form with one or two more bound waters, which may last only among outer ones. The lowest of those was then taken, by that method and the potential's vibrations, or by DFT's own where those were in doubt. It's used in every method. The model with no outer waters uses the form from which that cluster was begun, which needn't be its own lowest. Except under its clusters, a species is described below as it is with no outer waters.", "outer_waters": "The learned potential searched about 250 arrangements of the outer waters on that form, and B3LYP-D4 relaxed the whole of the likeliest cluster in which the solute keeps its protons and ligands. Its vibrations are from one-sided differences of DFT's forces, less the potential's estimate of their anharmonic error. A solute X has the chemical potential of X(H₂O)₁₂, less that of (H₂O)₁₂ at a twelfth of the liquid's concentration. One minimum so stands for the liquid's many arrangements. Bound waters may come off as it relaxes, which leaves more than 12 outer ones, and those further ones are subtracted at water's own chemical potential. The solute's conformation isn't searched again among the waters, so it may keep an inner hydrogen bond that they would really open. A free ligand, or an ion with only water's ligands, usually has the mean of two or three independent searches. Any CCSD(T) value with outer waters is ωB97M-V's, plus what CCSD(T) changes in the reaction without them, in which each proton is for this counted as H₃O⁺ less H₂O. There is none if a species has another form among the waters.", "free_energies": "All methods share the terms for nuclear motion: a rigid rotor with B3LYP-D4's unscaled harmonic vibrations, from differences of its forces, with Grimme's free-rotor entropy for modes under about 100 cm⁻¹. Small imaginary wavenumbers, which waters' nearly free turns often give, count as real. The terms include the spin's multiplicity and the symmetry number, which for a complex and its clusters is that of its donors on the nearest ideal polyhedron, halved if it's chiral and its ligand isn't. A linear complex has the whole molecule's, if that is larger. Other forms, conformers and orbital degeneracy aren't counted. Solutes are at 1 mol/L, and water is the pure liquid.", "energies": "Final energies are single points by PySCF, in the def2-TZVPD basis with density fitting, in SMD's continuum of water at 25 °C, with SMD18's radii for Br and I and at least 2 Å for each metal. Elements past Kr have def2's scalar-relativistic core potentials, and there is no other relativity, no spin–orbit coupling and no counterpoise correction. The second continuum is C-PCM, with 1.2 times the van der Waals radii (1.32 Å for H, and at least 2.4 Å for metals) and no surface tensions. The values in a vacuum are on the same structures. There most ions with two or more negative charges don't bind their last electrons, which only the basis holds in. CCSD(T) is a composite estimate of its basis limit in a vacuum, with ωB97M-V's solvation energy added: Hartree–Fock in quadruple zeta, MP2's correlation extrapolated from triple and quadruple zeta (both by PySCF), and Psi4's DLPNO-CCSD(T) less its local MP2 in triple zeta, with its normal cut-offs, but for a tight one on pairs and looser ones on triples. The bases are jun-cc-pV(n+d)Z for H, B to F and Al to Cl, cc-pwCVnZ for the d block, and aug-cc-pwCVnZ less its highest diffuse shell for the heavier p block, with core potentials from Cu on. The d block's outer cores and the heavier p block's d shells are correlated, and other cores are frozen. On 14 small reactions of ours, the local approximation was 0.014 eV (0.6% of their mean size) from canonical CCSD(T) on average, and at most 0.04 eV (3%), and bound every complex a little too weakly.", "water": "With outer waters, a water molecule's chemical potential is the step from (H₂O)₁₂ to (H₂O)₁₃, by the means of about 16 searches of each. Without them, it's that of one molecule in the continuum, at 55.34 mol/L.", "properties": "Charges, spins and Wiberg's bond orders are of ωB97M-V's orbitals in SMD, in intrinsic atomic orbitals that are built on the free atoms' Hartree–Fock orbitals. The frontier levels are that calculation's too, where the lowest empty one is often a diffuse state, and the dipole is about the centre of mass.", "tests": "Of 464 species that were searched again with twice the starts, 13 came out over 14 kJ/mol lower with outer waters, which is 2.5 powers of ten in a constant, and 13 as much higher. The largest fall was 25 kJ/mol. Of 925 searches of outer waters on ions that had several, 1 ended over 25 kJ/mol above their middle one, or the lower of two. Such a stray is left out, but wouldn't be noticed in a complex with a ligand, which nearly always has only one. In 189 reactions with no outer waters, ωB97M-V/def2-QZVPPD was 2.9 kJ/mol from the main method on average (4.2% of their free energies' mean size). In 189 reactions with no outer waters, ωB97M-V by Psi4 was 0.9 kJ/mol from the main method on average (1.3% of their free energies' mean size).", "runs": "The runs below include those on rival forms, whose warnings needn't apply to the forms that are used."}, "results": [{"model": "with 12 outer waters", "equation": "[AuBr(H₂O)₃]²⁺ + Br⁻ ⇌ [AuBr₂(H₂O)₂]⁺ + H₂O", "known_error": "Against 553 binding constants that were measured, or follow from measured constants, ωB97M-V's values with 12 outer waters were 2.5 powers of ten off on average (50% of their mean size), with a mean error of +1.8. The other methods' average misses were: PBE0-D3(BJ) 3.3, r²SCAN-D4 2.9, CCSD(T) 2.5 (on 131). Between like-charged cases that differ only in the ion or the ligand, the 2741 changes were off by 67% of their measured mean size, and 92% of the 1754 of a power of ten or more had the right sign. Within one oxidation state, the 2708 changes were off by 67% of their measured mean size, and 92% of the 1736 of a power of ten or more had the right sign. The check of ωB97M-V, whose marks were 2 powers of ten, 50% and 85%, was missed. For the 270 with a ligand that we class, like this one, as binding by one donor, the mean error was +0.3, with a standard deviation of 1.9. For the 137 with this case's charges, the mean error was +1.3, with a standard deviation of 2.0. For the 9 with this ligand, the mean error was −0.7, with a standard deviation of 1.3. Too few have this ion to give an error for those.", "scatter": "Independent searches of one solute's outer waters scatter by about 6 kJ/mol, which here is a standard deviation of about 1.5 in the value.", "log₁₀ K of binding": {"ωB97M-V": 7.8, "PBE0-D3(BJ)": 7.6, "r²SCAN-D4": 6.6, "CCSD(T)": 10.2}, "agreement": "The 4 methods agree in sign, and span 3.6, or 46% of ωB97M-V's value. They share the structures and the model of the water, whose errors aren't in that spread."}, {"model": "with no outer waters", "equation": "[AuBr(H₂O)₃]²⁺ + Br⁻ ⇌ [AuBr₂(H₂O)₂]⁺ + H₂O", "known_error": "Against 553 binding constants that were measured, or follow from measured constants, ωB97M-V's values with no outer waters were 9.3 powers of ten off on average (185% of their mean size), with a mean error of +9.3. The other methods' average misses were: PBE0-D3(BJ) 10.0, r²SCAN-D4 10.1, LC-ωPBE-D3(BJ) 10.4, CCSD(T) 9.1 (on 188). Between like-charged cases that differ only in the ion or the ligand, the 2741 changes were off by 121% of their measured mean size, and 93% of the 1754 of a power of ten or more had the right sign. Within one oxidation state, the 2708 changes were off by 120% of their measured mean size, and 93% of the 1736 of a power of ten or more had the right sign. The check of ωB97M-V, whose marks were 2 powers of ten, 50% and 85%, was missed. For the 270 with a ligand that we class, like this one, as binding by one donor, the mean error was +6.9, with a standard deviation of 5.1. For the 137 with this case's charges, the mean error was +7.7, with a standard deviation of 4.2. For the 9 with this ligand, the mean error was +8.0, with a standard deviation of 1.6. Too few have this ion to give an error for those.", "log₁₀ K of binding": {"ωB97M-V": 26.3, "PBE0-D3(BJ)": 27.5, "r²SCAN-D4": 26.6, "LC-ωPBE-D3(BJ)": 26.2, "CCSD(T)": 28.6}, "agreement": "The 5 methods agree in sign, and span 2.4, or 9% of ωB97M-V's value. They share the structures and the model of the water, whose errors aren't in that spread.", "in_another_continuum": {"ωB97M-V in C-PCM": 30.8}}], "free_energy's_parts_kJ_per_mol": {"ωB97M-V energy in a vacuum": -1066.1, "ωB97M-V SMD solvation": 927.8, "B3LYP-D4 nuclear motion, with spin and symmetry": -11.6, "total with no outer waters": -150.0, "ωB97M-V change to the model with outer waters": 105.2, "total with 12 outer waters": -44.8}, "species": [{"species": "[AuBr(H₂O)₃]²⁺", "spin": "singlet", "spins_tried": ["singlet"], "coordination_number": 4, "shape": "square planar", "opposite_each_other": ["Br and H₂O", "H₂O and H₂O"], "bonds_to_the_centre": [{"donor": "Br", "B3LYP-D4_lengths_Å": [2.414], "ωB97M-V_bond_orders": [0.69]}, {"donor": "H₂O", "B3LYP-D4_lengths_Å": [2.02, 2.023, 2.099], "ωB97M-V_bond_orders": [0.39, 0.39, 0.24]}], "ωB97M-V_charges_e": {"Au": 1.4, "Br": -0.27, "H₂O, on average": 0.29}, "most_positive_proton": {"on": "O", "ωB97M-V_charge_e": 0.48, "B3LYP-D4_bond_length_Å": 0.982}, "ωB97M-V_levels_eV": {"highest filled": -11.135, "lowest empty": -3.207}, "ωB97M-V_dipole_D": 15.88, "ωB97M-V_SMD_solvation_energy_kJ_per_mol": -1053.1, "CCSD_T1_diagnostic": 0.012, "B3LYP-D4_zero_point_energy_kJ_per_mol": 208.6, "symmetry_number": 2, "searched": {"relaxations by the learned potential": 264, "constitutions ranked by DFT": 3, "forms that DFT began to relax": 5}, "its_clusters_with_outer_waters": [{"hydrogen_bonds_given_to_the_outer_waters": 6, "hydrogen_bonds_taken_from_them": 0, "ωB97M-V_charge_on_them_e": 0.82, "B3LYP-D4_bonds_to_the_centre_Å": {"Br": [2.427], "H₂O": [2.004, 2.005, 2.056]}, "ωB97M-V_chemical_potential_less_that_with_no_outer_waters_kJ_per_mol": -117.6}]}, {"species": "Br⁻", "spin": "singlet", "ωB97M-V_most_negative_donor's_charge_e": -1.0, "ωB97M-V_levels_eV": {"highest filled": -8.432, "lowest empty": 1.622}, "ωB97M-V_dipole_D": 0.0, "ωB97M-V_SMD_solvation_energy_kJ_per_mol": -253.0, "CCSD_T1_diagnostic": 0.0053, "B3LYP-D4_zero_point_energy_kJ_per_mol": 0.0, "symmetry_number": 1, "its_clusters_with_outer_waters": [{"hydrogen_bonds_given_to_the_outer_waters": 0, "hydrogen_bonds_taken_from_them": 4, "ωB97M-V_charge_on_them_e": -0.25, "ωB97M-V_chemical_potential_less_that_with_no_outer_waters_kJ_per_mol": -22.8}, {"hydrogen_bonds_given_to_the_outer_waters": 0, "hydrogen_bonds_taken_from_them": 5, "ωB97M-V_charge_on_them_e": -0.27, "ωB97M-V_chemical_potential_less_that_with_no_outer_waters_kJ_per_mol": -19.4}, {"hydrogen_bonds_given_to_the_outer_waters": 0, "hydrogen_bonds_taken_from_them": 4, "ωB97M-V_charge_on_them_e": -0.24, "ωB97M-V_chemical_potential_less_that_with_no_outer_waters_kJ_per_mol": -23.0}]}, {"species": "[AuBr₂(H₂O)₂]⁺", "spin": "singlet", "spins_tried": ["singlet"], "coordination_number": 4, "shape": "square planar", "opposite_each_other": ["Br and H₂O", "Br and H₂O"], "bonds_to_the_centre": [{"donor": "Br", "B3LYP-D4_lengths_Å": [2.409, 2.411], "ωB97M-V_bond_orders": [0.65, 0.65]}, {"donor": "H₂O", "B3LYP-D4_lengths_Å": [2.118, 2.12], "ωB97M-V_bond_orders": [0.23, 0.23]}], "ωB97M-V_charges_e": {"Au": 1.17, "Br, on average": -0.3, "H₂O, on average": 0.21}, "most_positive_proton": {"on": "O", "ωB97M-V_charge_e": 0.464, "B3LYP-D4_bond_length_Å": 0.978}, "ωB97M-V_levels_eV": {"highest filled": -10.601, "lowest empty": -2.983}, "ωB97M-V_dipole_D": 14.52, "ωB97M-V_SMD_solvation_energy_kJ_per_mol": -347.5, "CCSD_T1_diagnostic": 0.0108, "B3LYP-D4_zero_point_energy_kJ_per_mol": 139.5, "symmetry_number": 2, "searched": {"relaxations by the learned potential": 264, "constitutions ranked by DFT": 5, "forms that DFT began to relax": 5}, "B3LYP-D4_harmonic_wavenumbers_cm⁻¹": "93 100 116 136 153 158 205 246 248 406 417 644 703 828 865 1596 1603 3664 3667 3736 3737", "B3LYP-D4_atoms_Å": "Au 0.000 0.000 0.000; Br 2.232 0.526 -0.745; Br 0.912 -1.256 1.843; O -0.802 1.073 -1.643; O -1.985 -0.477 0.564; H -1.706 0.766 -1.856; H -0.886 2.028 -1.449; H -2.059 -1.002 1.385; H -2.517 0.329 0.714", "its_clusters_with_outer_waters": [{"hydrogen_bonds_given_to_the_outer_waters": 4, "hydrogen_bonds_taken_from_them": 1, "ωB97M-V_charge_on_them_e": 0.48, "B3LYP-D4_bonds_to_the_centre_Å": {"Br": [2.426, 2.428], "H₂O": [2.066, 2.07]}, "ωB97M-V_chemical_potential_less_that_with_no_outer_waters_kJ_per_mol": -43.1}], "the_first_cluster's_B3LYP-D4_atoms_Å": "Au 0.000 0.000 0.000; Br 2.253 -0.621 -0.654; Br 0.265 -1.111 2.143; O -0.212 0.976 -1.813; O -1.940 0.544 0.460; H -0.750 0.356 -2.421; H -0.753 1.842 -1.715; H -2.452 -0.060 1.115; H -1.969 1.517 0.789; O -3.891 2.652 -2.920; H -3.654 2.623 -3.884; H -4.631 3.271 -2.840; O -1.755 0.182 -5.801; H -2.236 -0.463 -6.342; H -1.722 -0.211 -4.894; O -0.773 -3.016 -2.160; H -1.387 -3.764 -2.227; H -0.666 -2.874 -1.206; O -1.539 3.178 -1.632; H -1.069 3.895 -2.139; H -2.410 3.048 -2.084; O -1.155 4.558 -5.608; H -1.813 3.820 -5.603; H -0.457 4.270 -6.215; O -0.234 5.030 -3.086; H -0.553 4.889 -4.015; H -0.472 5.945 -2.871; O -5.452 -0.976 0.117; H -4.949 -0.570 -0.631; H -5.714 -1.854 -0.198; O -3.436 -0.909 1.937; H -3.106 -1.803 2.117; H -4.210 -1.026 1.324; O -1.655 -0.655 -3.212; H -2.508 -0.455 -2.750; H -1.376 -1.547 -2.885; O -1.918 3.035 1.027; H -2.777 3.398 1.293; H -1.803 3.284 0.073; O -3.746 0.204 -1.690; H -3.922 1.075 -2.121; H -3.104 0.407 -0.976; O -3.029 2.542 -5.492; H -3.714 2.625 -6.173; H -2.598 1.657 -5.649"}], "run_times": ["a search by a learned potential (OrbMol-v2, with a cheap continuum), with single points by B3LYP-D4 in C-PCM water in PySCF, 3 runs (3 to 11 atoms): 18 to 74 s each on 8 vCPUs (AMD EPYC, Intel Xeon).", "relaxation of the likeliest forms by B3LYP-D4 in C-PCM water, in PySCF, 2 runs (3 to 11 atoms): 17 to 618 s each on 4 vCPUs (AMD EPYC).", "a search by a learned potential (OrbMol-v2, with a cheap continuum), with single points and forces by B3LYP-D4 in C-PCM water in PySCF, 2 runs (9 to 11 atoms): 82 to 85 s each on 8 vCPUs (AMD EPYC).", "vibrations by B3LYP-D4 in C-PCM water, in PySCF, 3 runs (3 to 11 atoms): 5 to 418 s each on 4 vCPUs (AMD EPYC, Intel Xeon).", "def2-TZVPD single points in PySCF, in four functionals in SMD water, and in ωB97M-V also in C-PCM and a vacuum, 7 runs (1 to 11 atoms): 11 to 387 s each on 4 vCPUs (AMD EPYC, Intel Xeon).", "a search of outer waters by a learned potential (OrbMol-v2, with a cheap continuum), 5 runs (37 to 47 atoms): 426 to 842 s each on 32 vCPUs (AMD EPYC, Intel Xeon).", "relaxation with outer waters by B3LYP-D4 in C-PCM water, in PySCF, 5 runs (37 to 47 atoms): 309 to 849 s each on 16 vCPUs (AMD EPYC, Intel Xeon).", "vibrations with outer waters by B3LYP-D4 in C-PCM water, in PySCF, 7 runs (37 to 47 atoms): 790 to 1,583 s each on 32 vCPUs (AMD EPYC, Intel Xeon).", "def2-TZVPD single points in PySCF, in three functionals in SMD water, 2 runs (45 to 47 atoms): 1,058 to 1,117 s each on 16 vCPUs (AMD EPYC).", "single point by B3LYP-D4 in C-PCM water, in PySCF (1 atoms): 13 s on 4 vCPUs (AMD EPYC).", "def2-TZVPD single points in PySCF, in three functionals in SMD water, 3 runs (37 atoms): 606 to 923 s each on 8 vCPUs (AMD EPYC).", "relaxation of the likeliest forms by B3LYP-D4 in C-PCM water, in PySCF (9 atoms): 337 s on 8 vCPUs (AMD EPYC)."]}